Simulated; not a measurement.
{"formula": "Ca2Ti3O8", "space_group": "C2/m", "property": "electronic permittivity and Born charges", "method": {"name": "HSE06 perturbation theory, with the ions held, on the structure from r²SCAN", "program": "dft", "known_error": "In our tests of HSE06 on 19 crystals without moments, the electronic permittivity was typically 2% from the measured one, and at worst 35% too low."}, "notes": ["The indices and the reflectance, at normal incidence, hold well below the gap and above the vibrations, and the polarisability is by Clausius and Mossotti's relation. A single permittivity is a mean over directions, and the single index and the reflectance follow from the mean electronic permittivity. The principal indices are listed lowest first, and the birefringence is their spread.", "Tensors have x along a and y in the plane of a and b, and a Born tensor is that of the atom at its site's listed position, with a row for each direction of the field. An element's sites are numbered in the structure's order.", "The structure's stability wasn't tested in HSE06.", "The remaining notes are on the crystal's structure and ground state.", "In a wide-gap oxide of Ti, V, Nb, Ta, Mo or W, the gap in r²SCAN is typically 0 to 15% below the measured edge of absorption, by our tests."], "values": {"electronic_permittivity": 4.07, "refractive_index": 2.02, "principal_refractive_indices": [1.836, 2.092, 2.111], "birefringence": 0.275, "reflectance_below_the_gap": 0.114, "electronic_polarisability_Å3_per_formula_unit": 19.3, "electronic_permittivity_tensor": [[3.44, 0, -0.25], [0, 4.46, 0], [-0.25, 0, 4.31]], "born_charges_e": [{"site": "Ca", "mean": 2.59, "tensor": [[3.17, 0, 0.35], [0, 2.19, 0], [0.52, 0, 2.4]]}, {"site": "Ti1", "mean": 5.18, "tensor": [[4.16, 0, -1.78], [0, 4.94, 0], [-2.67, 0, 6.45]]}, {"site": "Ti2", "mean": 4.75, "tensor": [[2.58, 0, -0.37], [0, 6.52, 0], [-0.11, 0, 5.17]]}, {"site": "O1", "mean": -2.55, "tensor": [[-1.69, 0, 0.18], [0, -2.73, 0], [0.24, 0, -3.21]]}, {"site": "O2", "mean": -2.4, "tensor": [[-2.09, 0, 0.46], [0, -3.83, 0], [0.42, 0, -1.27]]}, {"site": "O3", "mean": -2.5, "tensor": [[-2.02, -0.62, 0.13], [-0.68, -2.31, 0.63], [0.13, 0.51, -3.16]]}]}, "structure": {"cell": {"a": 11.133, "b": 6.07, "c": 5.05, "beta": 110.51}, "sites": [["Ca", "4i", 0.2747, 0, 0.8383], ["Ti", "2a", 0, 0, 0], ["Ti", "4h", 0, 0.2662, 0.5], ["O", "4i", 0.0995, 0, 0.4054], ["O", "4i", 0.3965, 0, 0.548], ["O", "8j", 0.1037, 0.2201, 0.8932]], "relaxed_in": "r²SCAN", "starting_structure": "a calculated one from the Materials Project"}, "ground_state": {"method": "r²SCAN", "program": "dft", "energy_above_hull_meV_per_atom": 9, "magnetic_order": "none"}, "run_times": {"this_property": ["HSE06 single point (13 atoms, 24 k-points): 21 s on 16 vCPUs (AMD EPYC).", "HSE06 DFPT permittivity and Born charges with their ground state (13 atoms, 24 k-points): 2.9 min on 16 vCPUs (AMD EPYC).", "Together these used 51 vCPU-minutes."]}}